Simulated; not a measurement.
{"formula": "Sr3CaO4", "space_group": "Cmmm", "property": "electric field gradients and quadrupole couplings", "method": {"name": "r²SCAN", "program": "dft", "known_error": "In our tests on 74 crystals, 83 quadrupole couplings of various elements lay typically 10% from the measured ones, and within 25% four times in five, though small ones can be far off."}, "notes": ["The gradients are for atoms at rest. Vzz is the tensor's principal value of largest size. A coupling is the size of eQVzz/h, for the isotope's tabulated quadrupole moment Q (Stone, IAEA, INDC(NDS)-0833, 2021). A site's number counts its element's sites in the structure's order.", "The remaining notes are on the crystal's structure and ground state.", "The gap in r²SCAN is typically 20 to 30% too narrow, by our tests."], "caution": "Some of these results are doubtful; see the notes after them.", "structure": {"cell": {"a": 7.181, "b": 10.146, "c": 3.587}, "sites": [["Sr", "2a", 0, 0, 0], ["Sr", "4f", 0.25, 0.25, 0.5], ["Ca", "2b", 0.5, 0, 0], ["O", "4h", 0.2589, 0, 0.5], ["O", "4i", 0, 0.2551, 0]], "relaxed_in": "r²SCAN", "starting_structure": "a calculated one from the Alexandria database"}, "values": {"sites": {"Sr1": {"Vzz_1e21_V_per_m2": -1.54, "asymmetry": 0.75, "isotope": "87Sr", "quadrupole_coupling_size_MHz": 11.3, "highest_NQR_line_MHz": 1.8}, "Sr2": {"Vzz_1e21_V_per_m2": -2.27, "asymmetry": 0.96, "isotope": "87Sr", "quadrupole_coupling_size_MHz": 16.8, "highest_NQR_line_MHz": 2.57}, "Ca": {"Vzz_1e21_V_per_m2": 0.57, "asymmetry": 0.42, "isotope": "43Ca", "quadrupole_coupling_size_MHz": 0.56, "highest_NQR_line_MHz": 0.118}, "O1": {"Vzz_1e21_V_per_m2": -1.39, "asymmetry": 0.08, "Vzz_axis": "along b (towards a neighbouring Sr)", "isotope": "17O", "quadrupole_coupling_size_MHz": 0.857, "highest_NQR_line_MHz": 0.257}, "O2": {"Vzz_1e21_V_per_m2": 1.37, "asymmetry": 0.02, "Vzz_axis": "along b (along its bonds to Ca and Sr)", "isotope": "17O", "quadrupole_coupling_size_MHz": 0.848, "highest_NQR_line_MHz": 0.254}}}, "ground_state": {"method": "r²SCAN", "program": "dft", "energy_above_hull_meV_per_atom": 27, "magnetic_order": "none"}, "notes_on_the_results": {"notes": ["By Löwdin's projections, O1's p orbital along the axis of Vzz holds 1.69 electrons, and the two across it 1.67 each on average; O2's p orbital along the axis of Vzz holds 1.66 electrons, and the two across it 1.68 each on average. These counts move charge from anions to cations, so they compare only between sites with like neighbours, and to about 0.03 electron. In our tests an imbalance of under 0.2 electron followed the gradient poorly.", "Where the asymmetry is near 1, Vzz's sign and axis say little.", "The remaining notes are on the crystal's structure and ground state.", "Learned potentials relaxed some other structures of this formula and put them higher, and DFT didn't calculate them, so one may still be lower."]}, "run_times": {"this_property": ["r²SCAN single point with electric field gradients (8 atoms, 324 k-points): 10 s on 4 vCPUs (AMD EPYC).", "r²SCAN single point (8 atoms, 324 k-points): 12 s on 4 vCPUs (AMD EPYC).", "Together these used 88 vCPU-seconds."]}}